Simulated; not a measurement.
{"formula": "CaIrGaAl3", "space_group": "Pmma", "property": "relaxed structure and formation energy", "method": {"name": "r²SCAN", "program": "dft", "known_error": "On alloys and other crystals with few anions or none in our tests, it missed measured formation enthalpies by 0.05 eV per atom and volumes by 1.5% on average. Its competing phases and elements may have used any of our builds. Put on one zero, their energies agreed within 0.13 meV per atom in nine of ten, but about one magnetic run in fifty ended in another state."}, "notes": ["A learned potential took the relaxation's first steps, and DFT finished it. No distortion of lower symmetry was looked for, except any that an order of spins or orbitals brings, so the crystal may be unstable against one.", "The values with spin–orbit coupling rest on a further run, with no atom moved. All the others leave it out.", "The hull is built from a list of measured and predicted phases of these elements, in the same method. Most of those were relaxed by a learned potential and then loosely by DFT, which in a few left the potential's cell as it was.", "In our tests the cohesive energies of 22 transition metals missed by 0.4 eV per atom on average, and a compound carries its elements' errors in proportion.", "The states at the Fermi level are averaged over about 0.1 eV.", "A label such as Al1 counts that element's sites, in the structure's order.", "The formation energy is relative to fcc Ca, fcc Ir, α-Ga and fcc Al.", "Our list of phases has no other structure of this formula, so none was compared."], "values": {"formation_energy_eV_per_atom": -0.649, "energy_above_hull_meV_per_atom": 95, "cohesive_energy_eV_per_atom": 4.45, "band_gap_eV": 0.0, "states_at_fermi_level_per_eV_per_atom": 0.25, "unenhanced_sommerfeld_coefficient_mJ_per_K2_per_mol_of_atoms": 0.59, "density_g_per_cm3": 5.75, "volume_Å3_per_atom": 18.42, "magnetic_order": "none", "formation_energy_with_spin_orbit_eV_per_atom": -0.642, "band_gap_with_spin_orbit_eV": 0.0, "states_at_fermi_level_with_spin_orbit_per_eV_per_atom": 0.26, "dimensions_of_bonding": 3, "is_polar": false, "nearest_neighbours_Å": {"Ir–Al": 2.37, "Ir–Ga": 2.71, "Ca–Ir": 2.94}, "neighbours": {"Ca": "1 Ir at 2.94 Å, 2 Ga at 3.01 Å and 10 Al (4 at 3.27, 2 at 3.30 and 4 at 3.31 Å)", "Ir": "6 Al (2 at 2.37 and 4 at 2.58 Å), 2 Ga at 2.71 Å and 1 Ca at 2.94 Å", "Ga": "2 Ir at 2.71 Å, 8 Al (4 at 2.85, 2 at 2.90 and 2 at 3.00 Å) and 2 Ca at 3.01 Å [distorted cuboctahedron]", "Al1": "2 Ir at 2.37 Å (180° apart), 4 Ga at 2.85 Å, 4 Al at 2.97 Å and 2 Ca at 3.30 Å [distorted cuboctahedron]", "Al2": "2 Ir at 2.58 Å, 4 Al (1 at 2.82 and 3 at 2.97 Å), 2 Ga at 2.90 and 3.00 Å and 4 Ca (2 at 3.27 and 2 at 3.31 Å)"}, "lowest_mixture_of_other_formulas": [{"formula": "Ca2Ir3Al9", "space_group": "Cmcm", "share_of_atoms": 0.583, "formation_energy_eV_per_atom": -0.805}, {"formula": "CaGa2", "space_group": "P6_3/mmc", "share_of_atoms": 0.25, "formation_energy_eV_per_atom": -0.601, "structure_is_from": "the Materials Project"}, {"formula": "IrAl3", "space_group": "P6_3/mmc", "share_of_atoms": 0.167, "formation_energy_eV_per_atom": -0.742, "structure_is_from": "the Materials Project"}], "energy_above_that_mixture_meV_per_atom": 95}, "structure": {"cell": {"a": 7.809, "b": 4.068, "c": 6.961}, "sites": [["Ca", "2e", 0.25, 0, 0.383], ["Ir", "2e", 0.25, 0, 0.8058], ["Ga", "2f", 0.25, 0.5, 0.0633], ["Al", "2a", 0, 0, 0], ["Al", "4j", 0.0696, 0.5, 0.6988]], "relaxed_in": "r²SCAN", "before_relaxation": {"source": "a calculated one from the Open Quantum Materials Database", "space_group": "Pmma", "cell": {"a": 7.854, "b": 4.07, "c": 7.005}, "sites": [["Ca", "2e", 0.25, 0, 0.3822], ["Ir", "2e", 0.25, 0, 0.8041], ["Ga", "2f", 0.25, 0.5, 0.0642], ["Al", "2a", 0, 0, 0], ["Al", "4j", 0.0683, 0.5, 0.6943]]}}, "notes_on_the_results": {"notes": ["No moments survive from a start with parallel spins."]}, "run_times": {"relaxation_and_ground_state": ["The learned potential PET-MAD, first guess at the structure, which DFT may not use (12 atoms): 10 s on 4 vCPUs (AMD EPYC).", "r²SCAN single point, 4 runs (12 atoms): from 8 s (54 k-points, spin-polarised) to 26 s (400 k-points) on 4 vCPUs, summing to 53 s.", "r²SCAN relaxation, 2 runs (12 atoms): 16 s (400 k-points, 5 steps) and 19 s (168 k-points, 6 steps) on 16 vCPUs (Intel Xeon).", "r²SCAN single point with band energies (12 atoms, 224 k-points, bands at 198 k-points): 18 s on 16 vCPUs (Intel Xeon).", "r²SCAN single point with density of states (12 atoms, 108 k-points, 864-point k-mesh for the density of states): 12 s on 16 vCPUs (Intel Xeon).", "r²SCAN+SOC single point with density of states (12 atoms, 108 k-points, 864-point k-mesh for the density of states): 36 s on 16 vCPUs (Intel Xeon).", "Together these used 31 vCPU-minutes."]}}